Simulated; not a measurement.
{"formula": "Ta3O6N", "space_group": "Cm", "property": "point defect", "of": {"defect": "O vacancy", "site": ["O", "2a", 0.9689, 0, 0.5671]}, "method": {"name": "DD-RSH-CAM supercell at one k-point, with the atoms held where r²SCAN left them after a search in PBEsol, and corrected for its size", "program": "VASP 6.6.1, with our DFT code for the band gap and the permittivities, and pydefect 0.10.1 for the correction", "known_error": "Seven anion vacancies' levels were 0.2 eV from measured ones on average."}, "notes": ["A shallow level's depth isn't the hybrid's own, since the model takes its mass and permittivity from the study in r²SCAN.", "The remaining notes are on the crystal's structure and ground state.", "The gap in r²SCAN is typically 20 to 30% too narrow, by our tests."], "caution": "Some of these results are doubtful; see the notes after them.", "values": {"host_band_gap_eV": 4.21, "stable_charges": [2, 1, 0], "further_charges_may_be_stable": true, "transition_levels": [{"charges": "+2/+1", "above_valence_band_eV": 4.2, "below_conduction_band_eV": 0.01, "kind": "shallow donor"}, {"charges": "+1/0", "above_valence_band_eV": 4.21, "below_conduction_band_eV": 0.0, "kind": "shallow donor"}]}, "structure": {"cell": {"a": 20.724, "b": 3.855, "c": 11.924, "beta": 120}, "sites": [["Ta", "2a", 0, 0, 0], ["Ta", "2a", 0.0238, 0, 0.7457], ["Ta", "2a", 0.1027, 0, 0.3717], ["Ta", "2a", 0.2098, 0, 0.7411], ["Ta", "2a", 0.6284, 0, 0.0036], ["Ta", "2a", 0.7354, 0, 0.3705], ["Ta", "2a", 0.8113, 0, 0.0002], ["Ta", "2a", 0.8391, 0, 0.7391], ["Ta", "2a", 0.9199, 0, 0.373], ["O", "2a", 0.0184, 0, 0.3846], ["O", "2a", 0.0474, 0, 0.1844], ["O", "2a", 0.1269, 0, 0.7587], ["O", "2a", 0.1661, 0, 0.5629], ["O", "2a", 0.2104, 0, 0.37], ["O", "2a", 0.2946, 0, 0.9596], ["O", "2a", 0.3216, 0, 0.7477], ["O", "2a", 0.4187, 0, 0.3721], ["O", "2a", 0.5175, 0, 0.0019], ["O", "2a", 0.5477, 0, 0.7915], ["O", "2a", 0.6287, 0, 0.3742], ["O", "2a", 0.6715, 0, 0.1816], ["O", "2a", 0.7153, 0, 0.9959], ["O", "2a", 0.7904, 0, 0.559], ["O", "2a", 0.8199, 0, 0.3586], ["O", "2a", 0.8718, 0, 0.1776], ["O", "2a", 0.8957, 0, 0.9591], ["O", "2a", 0.9689, 0, 0.5671], ["N", "2a", 0.0923, 0, 0.969], ["N", "2a", 0.7481, 0, 0.7832], ["N", "2a", 0.9438, 0, 0.7915]], "relaxed_in": "r²SCAN", "starting_structure": "a calculated one from the Materials Project"}, "ground_state": {"method": "r²SCAN", "program": "our DFT code", "energy_above_hull_meV_per_atom": 9, "magnetic_order": "none"}, "notes_on_the_results": {"notes": ["By its imaginary polar vibration the perfect crystal would distort at 0 K, and these numbers are for the undistorted form.", "Charges from +2 to 0 were calculated, in a supercell of 90 atoms whose images lie 11.6 Å apart. There, at one mean-value k-point, away from Γ, VASP relaxed seven defect structures with PBEsol, and then, with r²SCAN, the best at each charge that the defect held. A relaxation stops, often at its first step in the second functional, once it is predicted to gain under 4 meV more in the first or 8 meV in the second, and that gain is counted. One that runs out of steps may have up to 50 meV left. The size correction (after Kumagai and Oba) uses a static permittivity taken as 28 to 167 by axis. In our DFT code's perturbation theory with r²SCAN a polar vibration is imaginary, at 35i cm⁻¹, so the crystal has no static permittivity of its own, and that vibration is taken as real and very soft. Of three sites it is on the one that is lowest at a charge of +2, by 0.33 and 1.25 eV in PBEsol. Its other charges were started only there, and on another site its levels may differ. Of the 18 sites that O has, only three were calculated.", "VASP then ran DD-RSH-CAM on two of the defect's structures and on the perfect cell, with the atoms held. Those are the states that were stable in r²SCAN or might become so, and the hybrid hasn't tested any other charge. The valence-band top is the perfect cell's highest level, moved by r²SCAN's step from its k-point to the true top, and the gap of 4.2 eV is DD-RSH-CAM's by our DFT code. These values leave out spin–orbit coupling, which narrows the ground state's gap by 0.02 eV. DD-RSH-CAM's share of exact exchange falls from 100% at short range to 19% at long range, which is the inverse of the crystal's electronic permittivity, and is half way between at 0.4 Å. Where a band edge is made of d levels whose shell isn't full, DD-RSH-CAM's gap can be far too wide: by 1 to 3 eV in the monoxides from MnO to NiO (Liu et al., 2020, J. Phys.: Condens. Matter 32, 015502). In our tests it is 0.7 eV too wide in TiO₂, whose shell is empty, and in LiCoO₂, whose cobalt has no moment, it is 6.5 eV where HSE06 gives 4.2.", "As the Fermi level rises through the gap, the defect's charge goes from +2 to +1, then 0. (+2/+1) is shallow: no deeper state of its electron was found, and a hydrogen-like model with a calculated band mass of 0.85 free-electron masses binds it by roughly 0.014 eV. (+1/0) is shallow: no deeper state of its electron was found, and a hydrogen-like model with a calculated band mass of 0.85 free-electron masses binds it by under 0.01 eV. No negative state was found to be stable in the gap.", "Counting from the valence-band top, the study from r²SCAN's energies, in HSE06's gap of 3.3 eV, has (+2/+1) shallow, about 0.014 eV from the conduction-band bottom by a hydrogen-like model; (+1/0) shallow, under 0.01 eV from the conduction-band bottom by a hydrogen-like model.", "At a charge of +2, its 2 nearest Ta (at first 1.85 to 2.01 Å away) move about 0.35 Å outwards.", "In DD-RSH-CAM some of the charge is in a band at a charge of +1, so that state is left out.", "At a charge of +2, DD-RSH-CAM leaves a force of 1.0 eV/Å, net of any in the perfect cell, on an atom, so that state might gain up to some tenths of an eV by relaxing.", "No run was made at a negative charge, since the search stops where PBEsol shows no level of the defect's own for more electrons, so such a state isn't ruled out.", "These further numbers aren't settled. A state at a charge of +1 isn't counted, since some of the charge is in a band. If it is counted, then by DD-RSH-CAM's own states, at +2 and +1, (+2/+1) lies 0.31 eV below the conduction-band bottom. The energy of so spread an electron depends on the cell. At its one k-point, the perfect crystal's lowest empty level lies 0.02 eV above the conduction-band bottom, and the electron gains up to 0.32 eV by exchange with itself."]}, "run_times": {"this_property": ["Our DFT code, r²SCAN DFPT permittivity and Born charges with their ground state (30 atoms, 40 k-points, further k-points of its own for the field's response): 4 s on one H100 GPU.", "Our DFT code, RPA@r²SCAN dielectric matrix at one q-point with its ground state (30 atoms, 3 k-points, 1,721 empty bands, 150 eV screening cutoff): 1.9 min on 16 vCPUs (AMD EPYC).", "Our DFT code, DD-RSH-CAM single point (30 atoms, 24 k-points): 4.1 min on 16 vCPUs (AMD EPYC).", "Our DFT code, r²SCAN single point (30 atoms, 24 k-points): 28 s on 4 vCPUs (AMD EPYC).", "Our DFT code, HSE06 single point (30 atoms, 24 k-points): 4.0 min on 16 vCPUs (AMD EPYC).", "Our DFT code, r²SCAN single point with band energies (30 atoms, 48 k-points, bands at 4 k-points): 46 s on 4 vCPUs (Intel Xeon 6975P-C).", "Our DFT code, r²SCAN DFPT Γ-point phonons, permittivity and Born charges with their ground state (30 atoms, 40 k-points, further k-points of its own for the field's response): 3.5 min on 16 vCPUs (AMD EPYC).", "Our DFT code, r²SCAN DFPT Γ-point phonons with their ground state (30 atoms, 144 k-points): 22 min on 16 vCPUs (AMD EPYC).", "pydefect, finite-size charge corrections, 12 runs: 2 to 4 s each on 4 vCPUs (AMD EPYC), summing to 36 s.", "Its runs, timed or not, include those on the perfect crystal, and the semilocal search for the defect's structures."]}}